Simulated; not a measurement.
{"formula": "RbMgAsCl6", "space_group": "P312", "property": "spin–orbit splittings at the band edges", "method": {"name": "r²SCAN with spin–orbit coupling", "program": "dft", "known_error": "In our tests on 11 semiconductors with no atom heavier than tellurium, r²SCAN's split-off energies were typically 5% under the measured ones (in Carrier and Wei, arXiv:cond-mat/0403409), while its gaps are usually too narrow, and its spin splittings have had only one test against measurement (Sakano et al., arXiv:1205.3005)."}, "notes": ["The bands, and so the gap, were made self-consistent with spin–orbit coupling, with no atom moved.", "Coordinates of k are in the reciprocal axes of the conventional cell.", "The remaining notes are on the crystal's structure and ground state.", "The gap of a halide in r²SCAN+rVV10 is typically 25 to 35% too narrow, by our tests."], "structure": {"cell": {"a": 6.46, "c": 7.24}, "sites": [["Rb", "1a", 0, 0, 0], ["Mg", "1d", "1/3", "2/3", 0.5], ["As", "1f", "2/3", "1/3", 0.5], ["Cl", "6l", 0.0008, 0.369, 0.6978]], "relaxed_in": "r²SCAN+rVV10", "starting_structure": "a calculated one from the Alexandria database"}, "values": {"r²SCAN_gap_without_the_coupling_eV": 3.87, "r²SCAN_gap_with_the_coupling_eV": 3.76, "valence_top_at": "near k = (0.17, 0.17, 0.5)", "conduction_bottom_at": "near k = (0.33, 0.33, 0.25)", "valence_spin_splitting_meV": 14, "conduction_spin_splitting_meV": 170}, "ground_state": {"method": "r²SCAN+rVV10", "program": "dft", "energy_above_hull_meV_per_atom": 60, "magnetic_order": "none"}, "notes_on_the_results": {"notes": ["Without the coupling, neither edge is a threefold level that lies clear of the other bands, so no split-off energy is given.", "Spins at the valence edge: the band's two branches lie 14 meV apart. The edge is a valley away from the k-points at which time reversal makes them meet, so it has no linear coefficient. Of such points the band comes nearest to the edge at L, 22 meV lower, near which its branches part by 2αk, with α of 0.05 eV Å along [0 1 0], under 0.05 along [2 1 0], and next to nothing at right angles to both.", "Spins at the conduction edge: the band's two branches lie 175 meV apart, with their spins along [0 0 1]. The edge is a valley away from the k-points at which time reversal makes them meet, so it has no linear coefficient. Of such points the band comes nearest to the edge at A, 150 meV higher, near which its branches part by 2αk, with α of 0.27 eV Å across [0 0 1] and next to nothing along it."]}, "run_times": {"this_property": ["r²SCAN single point, 2 runs (9 atoms): 13 s (4×4×4 k-mesh) and 13 s (180 k-points) on 4 vCPUs (Intel Xeon).", "r²SCAN single point with band energies, 3 runs (9 atoms, 4×4×4 k-mesh): from 17 s (bands at 12 k-points) to 33 s (bands at 56 k-points) on 4 vCPUs (Intel Xeon), summing to 71 s.", "r²SCAN+SOC single point with band energies (9 atoms, 4×4×4 k-mesh, with a search for the band edges over many further k-points): 33 s on 16 vCPUs (Intel Xeon).", "Together these used 15 vCPU-minutes."]}}